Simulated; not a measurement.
{"material": "A free film of polar orthorhombic (Pca2₁) ZrO2 with (001) faces, 6 layers of cations thick, at its crystal's own lattice, with 4 × (H2O taken up) on each face of the cell", "series": ["A free film of polar orthorhombic (Pca2₁) ZrO2 with (001) faces, 6 layers of cations thick, at its crystal's own lattice, with both faces ended alike. What changes is the ending.", "A free film of a compound in the phase polar orthorhombic (Pca2₁) with (001) faces, 6 layers of cations thick, at its crystal's own lattice, with 4 × (H2O taken up) on each face of the cell. What changes is the compound.", "A free film of ZrO2 with faces that come from the fluorite cube's {100}, 6 layers of cations thick, at its crystal's own lattice, with 4 × (H2O taken up) on each face of the cell. What changes is the phase and its face.", "A free film of polar orthorhombic (Pca2₁) ZrO2 with (001) faces, 6 layers of cations thick, at its crystal's own lattice, with n × (H2O taken up) on each face of the cell. What changes is the number n.", "A free film of polar orthorhombic (Pca2₁) ZrO2 with (001) faces, 6 layers of cations thick, at its crystal's own lattice, with 4 × (H2O taken up) on each face of the cell. What changes is what cancels the polarisation's bound charge."], "method": "Plane-wave PAW DFT in VASP 6.6.1, with static nuclei and a 600 eV cutoff, on a neutral periodic film of Zr12O32H16 with 14 Å of vacuum and a dipole correction. It was cut from the crystal's r²SCAN+rVV10 structure (indexed on a cell of 5.273, 5.062 and 5.085 Å at 90.0°, 90.0° and 90.0°), with a face of 5.062 × 5.273 Å at 90.0°. Energies are on a 2×2 k-mesh that is shifted off Γ. Levels are on a 2×2 one with Γ, which can miss a band's edge, and so are HSE06's energies, as differences from r²SCAN+rVV10's. One-shot HSE06 is HSE06's energy and levels on r²SCAN+rVV10's orbitals, without self-consistency. There is no vibrational energy, substrate or electrode. The learned potential PET-MAD, with an electrostatic term of ours, relaxed 1488 arrangements of a face on 1 cut of the crystal, with the inside held, and then 77 whole films. It also relaxed 2 starts made from the forms that like films take at another thickness or strain, in a smaller cell or in a like compound. With steps from PET-MAD, r²SCAN+rVV10 relaxed 4 structures, and this is the lowest. The others ended +0.00, +0.02 and +0.02 eV from it. One that only DFT keeps may have little or no barrier against leaving its phase. No larger cell was searched, and no other phase unless this film or a like one fell into it. Every atom was free, with no symmetry. The other functionals' values are single points on that structure and on its crystal's. By our own marks, a film keeps its phase if at most a twentieth of its middle layers' bonds break, as few are new, and as vectors they lie within 0.35 Å of the crystal's on average. A bond that moves by over 1.2 Å counts as broken.", "known_errors": ["r²SCAN+rVV10's adsorption energies of water, with no vibrations, against 10 heats measured on oxides' powders: 39% off on average (our mark is 25%), and 10 are too large in size; the changes between them are 59% off (mark 50%), and 26 of 33 go the right way. This missed our marks.", "r²SCAN+rVV10's adsorption energies of water and ammonia, with no vibrations, against 6 from thermal desorption off single faces of TiO2 and MgO: 24% off on average (our mark is 25%), and 5 are too large in size; the changes between them are 40% off (mark 50%), and 6 of 6 go the right way. This met our marks.", "r²SCAN+rVV10's surface energies with water, against 7 measured on powders: 62% off on average (our mark is 25%), and 0 are too large in size; the changes between them are 92% off (mark 50%), and 13 of 17 go the right way. This missed our marks.", "The crystals' ionisation energies in HSE06, one-shot or self-consistent, against 9 from photoemission on oxides and GaN: 7% off on average (our mark is 10%), and 3 are too large in size; the changes between them are 71% off (mark 50%), and 24 of 27 go the right way. This missed our marks.", "A search with twice the effort, from another seed, found a lower form, by over 0.02 J/m², in 3 of 34 films with an ending or moved ions that keep their phase. The largest gain was 0.09 J/m², or 8% of their mean surface energy.", "The records give the forms so found, but a film with no such start may have missed as much.", "With hydrogen on the faces, the levels depend on which of several nearly tied arrangements is lowest. In 33 of our first 94 watered films with several forms, those within 0.1 eV of each other differed by over 0.5 eV in the vacuum's step, and by up to 1.9 eV, or 30% of an ionisation energy.", "In PBEsol, Quantum ESPRESSO's energies for each area differ from VASP's by 1.1% on average, in 82 of our bare films.", "On average over the 319 of our bare ZrO2 films that had both, one-shot HSE06 differs from self-consistent HSE06 by 0.2% in the energy for each area, +0.05 eV (+0.6%) in the ionisation energy and +0.12 eV (+2.4%) in the gap."], "doubts": ["Some of these results are doubtful; see the notes after them."], "thickness_at_the_crystal's_density_nm": 1.53, "r²SCAN+rVV10_phase": "Of the 42 bonds that its middle has as cut, it has broken 2, and it has made 4 new. As vectors they lie 0.56 Å from the crystal's. The coordination there is 6.7. So it has left its phase, as it was cut. Of the compound's crystals that we calculated, each turned and strained to fit, the nearest to its middle is monoclinic (P2₁/c), with the atoms a root-mean-square 0.17 Å off, and the next is non-polar orthorhombic (Pbcn), at 0.31 Å. That is no close fit.", "energies": {"about": "The film's energy over that of its crystal and the gases, for the area of its two faces, so it's their mean. The cell takes up 8 H2O, as free molecules at 0 K.", "excess_energy_J_per_m2": {"r²SCAN+rVV10": -1.047, "r²SCAN": -0.984, "PBEsol": -1.12, "LDA": -1.818, "one-shot HSE06": -0.8, "HSE06": -0.814}, "the_compound's_usual_phase": "monoclinic (P2₁/c)", "the_film's_energy_over_that_phase's_crystal_and_the_gases_meV_per_cation": {"r²SCAN+rVV10": -256.0, "r²SCAN": -223.2, "PBEsol": -258.7, "LDA": -464.7, "one-shot HSE06": -159.7, "HSE06": -163.5}, "its_own_crystal's_part_of_that_meV_per_cation": {"r²SCAN+rVV10": 34.8, "r²SCAN": 50.0, "PBEsol": 52.3, "LDA": 40.1, "one-shot HSE06": 62.4, "HSE06": 62.7}, "coverage": "14.98 × (H2O taken up) per nm²", "energy_of_the_change_from_the_bare_film_eV": {"for": "each (H2O taken up)", "r²SCAN+rVV10": -1.153, "r²SCAN": -1.004, "PBEsol": -1.038, "LDA": -1.464, "one-shot HSE06": -0.865, "HSE06": -0.871, "methods_agree_on_the_sign": "yes"}}, "r²SCAN+rVV10_stress": {"about": "The film's stress beyond its crystal's, as the mean of its two faces. It's positive where a face would shrink, and x is along the cell's first axis.", "excess_stress_N_per_m": {"xx": -5.75, "yy": -6.57, "xy": 0.24}}, "r²SCAN+rVV10_polarisation": {"the_crystal's_bound_charge_by_formal_charges": "0.91 e on each face of the cell (55 μC/cm²), positive on the bottom"}, "levels_eV": {"the_top's_vacuum_over_the_bottom's": {"r²SCAN+rVV10": 1.51, "r²SCAN": 1.52, "PBEsol": 1.52, "LDA": 1.55, "HSE06": 1.54}, "about_the_edges": "Against the vacuum beside each face. The film's own edges are its last filled and first empty levels, wherever in the film they lie.", "the_film's_own_edges": {"r²SCAN+rVV10": {"top": {"ionisation_energy": 6.91, "electron_affinity": 2.59}, "bottom": {"ionisation_energy": 5.4, "electron_affinity": 1.08}, "gap": 4.32}, "one-shot HSE06": {"top": {"ionisation_energy": 7.65, "electron_affinity": 2.51}, "bottom": {"ionisation_energy": 6.14, "electron_affinity": 1.0}, "gap": 5.14}, "HSE06": {"top": {"ionisation_energy": 7.65, "electron_affinity": 2.61}, "bottom": {"ionisation_energy": 6.11, "electron_affinity": 1.08}, "gap": 5.03}}}, "r²SCAN+rVV10_structure": {"about": "Coordinations are Hoppe's effective ones, with their weighted bond lengths. An anion's charge is Bader's, with its hydrogens'. A face's anions are those down to 1.2 Å under its outer layer of cations.", "space_group_within_0.05_A": "P1", "its_cut_leaves_two_like_faces": false, "the_crystal": {"coordination": 6.8, "bond_A": 2.148, "bader_charge_e": 2.68, "anions": ["4 O on 3 cations at 2.12 Å, -1.33 e", "4 O on 4 cations at 2.19 Å, -1.35 e"]}, "layers_of_cations_from_the_top": {"coordination": [6.8, 6.7, 6.7, 6.7, 6.7, 6.7], "bond_A": [2.133, 2.13, 2.128, 2.128, 2.13, 2.137], "bader_charge_e": [2.7, 2.68, 2.68, 2.68, 2.68, 2.7]}, "spacings_between_them_A": [2.78, 2.363, 2.808, 2.366, 2.769], "their_changes_from_the_crystal's_percent": [9.3, -7.0, 10.4, -7.0, 8.9], "each_face's_anions_and_any_foreign_ones_inside": {"top": ["2 O on 3 cations at 2.09 Å, -1.30 e", "4 OH on 2 cations at 2.19 Å, -0.70 e", "2 OH2 on 0 cations, -0.01 e"], "bottom": ["2 O on 3 cations at 2.10 Å, -1.30 e", "4 OH on 2 cations at 2.20 Å, -0.70 e", "2 OH2 on 0 cations, -0.00 e"]}, "cell_A": [[5.062, 0.0, 0.0], [0.0, 5.273, 0.0], [0.0, 0.0, 35.3]], "fractional_positions": {"H": "0.5398 0.8113 0.8018; 0.4607 0.3115 0.8018; 0.5132 0.9874 0.7671; 0.4865 0.4874 0.7671; 0.1095 0.4218 0.7555; 0.8894 0.9218 0.7555; 0.3021 0.1956 0.7221; 0.6969 0.6957 0.7221; 0.8068 0.8271 0.2940; 0.1933 0.3349 0.2897; 0.4889 0.0784 0.2605; 0.5828 0.5873 0.2604; 0.9097 0.0207 0.2488; 0.7961 0.8774 0.2138; 0.7236 0.3495 0.2127; 0.4788 0.4957 0.1982", "O": "0.6039 0.9712 0.7916; 0.3963 0.4713 0.7916; 0.0707 0.4218 0.7285; 0.9283 0.9218 0.7284; 0.4380 0.0638 0.7187; 0.5611 0.5638 0.7187; 0.0359 0.0354 0.6607; 0.9632 0.5353 0.6607; 0.5331 0.2982 0.6473; 0.4658 0.7982 0.6473; 0.9978 0.8234 0.5868; 0.0011 0.3233 0.5868; 0.4984 0.3609 0.5750; 0.5006 0.8609 0.5750; 0.0434 0.8944 0.5149; 0.9554 0.3944 0.5149; 0.5436 0.1316 0.5006; 0.4551 0.6314 0.5005; 0.0001 0.1647 0.4404; 0.9984 0.6651 0.4402; 0.5008 0.7032 0.4288; 0.4981 0.2029 0.4287; 0.9702 0.2236 0.3683; 0.0289 0.7236 0.3676; 0.4664 0.4946 0.3553; 0.5343 0.9939 0.3547; 0.0627 0.4647 0.2968; 0.9384 0.9653 0.2965; 0.5757 0.6133 0.2877; 0.4311 0.1124 0.2860; 0.8411 0.0459 0.2227; 0.6454 0.5205 0.2107", "Zr": "0.7796 0.2369 0.6932; 0.2194 0.7370 0.6932; 0.7140 0.5902 0.6144; 0.2851 0.0902 0.6144; 0.7869 0.0937 0.5475; 0.2121 0.5937 0.5475; 0.2867 0.9329 0.4680; 0.7122 0.4325 0.4679; 0.2149 0.4362 0.4010; 0.7844 0.9350 0.4009; 0.7246 0.2944 0.3229; 0.2789 0.7901 0.3221"}}, "notes_on_the_results": {"doubts": ["This film has left the phase that it was cut from, so its values are those of what it became, and its energy for each area isn't that phase's surface energy. ", "Some of its molecules are on no cation, and can turn at little cost, so its levels and the vacuum's step are those of just one of many nearly tied arrangements.", "The bare film leaves this phase, so the energy of the change from it includes that, and is only rough. "]}, "run_times": ["a crystal's r²SCAN+rVV10 relaxation in VASP, with steps from PET-MAD, 10 runs (12 to 24 atoms): 274 to 1,537 s each on 16 vCPUs (AMD EPYC, Intel Xeon).", "a search of the faces with the learned potential PET-MAD, 5 runs (36 to 60 atoms): 276 to 1,374 s each on 16 vCPUs (AMD EPYC, Intel Xeon).", "a film's r²SCAN+rVV10 relaxation in VASP, with steps from PET-MAD, 18 runs (36 to 60 atoms): 654 to 4,434 s each on 16 vCPUs (AMD EPYC, Intel Xeon).", "relaxations with the learned potential PET-MAD, 3 runs (36 to 60 atoms): 54 to 82 s each on 8 vCPUs (AMD EPYC).", "a film's single points in VASP, in r²SCAN+rVV10, r²SCAN, PBEsol and the LDA, with Bader's charges by critic2, 2 runs (36 to 60 atoms): 558 to 1,389 s each on 16 vCPUs (AMD EPYC).", "a film's one-shot HSE06 single point in VASP, after one in r²SCAN+rVV10, 2 runs (36 to 60 atoms): 393 to 588 s each on 16 vCPUs (AMD EPYC).", "a film's HSE06 single point in VASP, after one in r²SCAN+rVV10, 2 runs (36 to 60 atoms): 1,813 to 3,774 s each on 32 vCPUs (AMD EPYC).", "a crystal's single points in VASP, in r²SCAN+rVV10, r²SCAN, PBEsol and the LDA, with Bader's charges by critic2 (12 atoms): 222 s on 8 vCPUs (AMD EPYC).", "a crystal's one-shot HSE06 single point in VASP, after one in r²SCAN+rVV10, 3 runs (12 atoms): 152 to 197 s each on 8 vCPUs (AMD EPYC).", "a crystal's HSE06 single point in VASP, after one in r²SCAN+rVV10 (12 atoms): 718 s on 16 vCPUs (AMD EPYC).", "a crystal's single points in VASP, in r²SCAN+rVV10, r²SCAN, PBEsol and the LDA, with Bader's charges by critic2, 2 runs (12 atoms): 179 to 240 s each on 16 vCPUs (AMD EPYC).", "a crystal's HSE06 single point in VASP, after one in r²SCAN+rVV10, 2 runs (12 atoms): 1,148 to 1,197 s each on 32 vCPUs (AMD EPYC).", "a crystal's r²SCAN+rVV10 relaxation in VASP, with steps from PET-MAD, 2 runs (12 atoms): 330 to 446 s each on 8 vCPUs (Intel Xeon).", "a molecule's r²SCAN+rVV10 relaxation in VASP, and its single points in the other functionals (3 atoms): 457 s on 16 vCPUs (AMD EPYC)."]}